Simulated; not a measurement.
{"formula": "Bi2NiRuO8", "space_group": "Cmmm", "property": "relaxed structure and formation energy", "method": {"name": "r²SCAN+U (U = 2.4 eV on Ni)", "program": "dft", "known_error": "On oxides and halides with a U in our tests, it missed measured formation enthalpies by 0.03 eV per atom and volumes by 1% on average. Its competing phases and elements may have used any of our builds. Put on one zero, their energies agreed within 0.13 meV per atom in nine of ten, but about one magnetic run in fifty ended in another state."}, "notes": ["A learned potential took the relaxation's first steps, and DFT finished it. No distortion of lower symmetry was looked for, except any that an order of spins or orbitals brings, so the crystal may be unstable against one.", "The values with spin–orbit coupling rest on a further run, with no atom moved and the spins started along c. All the others leave it out. In our tests on four compounds of Pb, formation energies lay 0.12 eV per atom below measured enthalpies on average without the coupling, and 0.03 below with it.", "The hull is built from a list of measured and predicted phases of these elements, in the same method. Most of those were relaxed by a learned potential and then loosely by DFT, which in a few left the potential's cell as it was.", "The energies of the metals with a U, and of O₂, F₂ and Cl₂, each have a shift that is fitted to measured formation enthalpies.", "A label such as O1 counts that element's sites, in the structure's order.", "Our list of phases has no other structure of this formula, so none was compared.", "Its gap is called direct or indirect in the zone of the magnetic cell, which is twice as large as the crystal's primitive cell and folds its bands.", "The magnetic orders were compared without spin–orbit coupling, which is strong on Ru, and can change which is lowest.", "r²SCAN+U can choose the wrong magnetic order, or give one to a crystal that really has none."], "caution": "Some of these results are doubtful; see the notes after them.", "values": {"formation_energy_eV_per_atom": -1.103, "energy_above_hull_meV_per_atom": 55, "band_gap_eV": 0.26, "gap_is_direct": false, "least_direct_gap_eV": 0.28, "density_g_per_cm3": 8.01, "volume_Å3_per_atom": 12.2, "magnetic_order": "antiferromagnetic", "kind_of_order_is_decided_in_this_method": true, "net_moment_μB_per_formula_unit": 0.0, "formation_energy_with_spin_orbit_eV_per_atom": -1.025, "band_gap_with_spin_orbit_eV": 0.28, "dimensions_of_bonding": 3, "is_polar": false, "nearest_neighbours_Å": {"Ru–O": 1.96, "Ni–O": 1.98, "Bi–O": 2.11}, "neighbours": {"Bi": "6 O (2 at 2.11, 2 at 2.12 and 2 at 2.18 Å) [BiO₆ octahedron, angles 79 to 101°]", "Ni": "6 O (2 at 1.98 and 4 at 2.11 Å) [NiO₆ octahedron, angles 70 to 110°]", "Ru": "6 O (2 at 1.96 and 4 at 1.98 Å) [RuO₆ octahedron, angles 75 to 105°]", "O1": "1 Ni at 1.98 Å and 2 Bi at 2.12 Å", "O2": "1 Ru at 1.96 Å and 2 Bi at 2.18 Å", "O3": "1 Ru at 1.98 Å, 1 Bi at 2.11 Å and 1 Ni at 2.11 Å"}, "shortest_distances_of_other_pairs_Å": {"Bi–Bi": 3.25, "Ni–Ru": 3.31, "Bi–Ni": 3.69, "Bi–Ru": 3.71}, "lowest_mixture_of_other_formulas": [{"formula": "Bi2RuO6", "space_group": "C2/m", "share_of_atoms": 0.75, "formation_energy_eV_per_atom": -1.267, "structure_is_by_analogy": true}, {"formula": "Ni7O8", "space_group": "Fm-3m", "share_of_atoms": 0.179, "formation_energy_eV_per_atom": -1.166, "structure_is_from": "our own calculations"}, {"formula": "O2", "share_of_atoms": 0.071}], "energy_above_that_mixture_meV_per_atom": 55}, "structure": {"cell": {"a": 6.623, "b": 6.685, "c": 6.612}, "sites": [["Bi", "4k", 0, 0, 0.246], ["Ni", "2b", 0.5, 0, 0], ["Ru", "2c", 0.5, 0, 0.5], ["O", "4i", 0, 0.2033, 0], ["O", "4j", 0, 0.2071, 0.5], ["O", "8o", 0.3179, 0, 0.2627]], "relaxed_in": "r²SCAN+U (U = 2.4 eV on Ni)", "before_relaxation": {"source": "a calculated one from the Alexandria database", "space_group": "Cmmm", "cell": {"a": 6.775, "b": 6.794, "c": 6.708}, "sites": [["Bi", "4k", 0, 0, 0.2462], ["Ni", "2b", 0.5, 0, 0], ["Ru", "2c", 0.5, 0, 0.5], ["O", "4i", 0, 0.2044, 0], ["O", "4j", 0, 0.2105, 0.5], ["O", "8o", 0.3204, 0, 0.2654]]}}, "notes_on_the_results": {"notes": ["Through its 6 O, Bi shares edges with 2 Bi, and corners with 4 Ni and 4 Ru. Through its 6 O, Ni shares edges with 2 Ru, and corners with 8 Bi. Through its 6 O, Ru shares edges with 2 Ni, and corners with 8 Bi.", "The formation energy is relative to rhombohedral Bi, Ni's fitted energy, hcp Ru and O₂'s fitted energy.", "In its magnetic order, a distortion shifts atoms by up to 0.03 Å, which is averaged out in the structure that is given.", "Occupations of the d shells' natural orbitals, out of 1 for each spin, with U = 2.4 eV on Ni: Ni, majority 1.00, 0.99 × 3, 0.97 and minority 1.00, 0.99 × 2, 0.16, 0.12.", "The electrons with a U may settle in several states, and this is the lowest that a search found in this cell.", "Spin–orbit coupling changes the gap by at most a third, and on average narrows the direct gaps by under a third of the least one, so the bands are taken not to be inverted by it.", "The crystal has moments on Ru, which has no U, and in our tests on such compounds so narrow a gap in r²SCAN+U was typically a seventh of HSE06's."]}, "run_times": {"relaxation_and_ground_state": ["The learned potential PET-OMat, first guess at the structure, which DFT may not use (12 atoms): 9 s on 4 vCPUs (AMD EPYC).", "r²SCAN+U single point, 12 runs: from 8 s (12 atoms, 108 k-points, light settings) to 24 s (24 atoms, 54 k-points, spin-polarised, light settings) on 4 vCPUs (AMD EPYC), summing to 3.4 min.", "r²SCAN+U single point, 10 runs (spin-polarised): from 8 s (24 atoms, 72 k-points, light settings) to 27 s (48 atoms, 54 k-points, light settings) on 16 vCPUs (AMD EPYC), summing to 2.9 min.", "r²SCAN+U search for the lowest filling of the orbitals, 2 runs (spin-polarised, light settings): 15 s (24 atoms, 12 k-points) and 31 s (12 atoms, 3×3×3 k-mesh) on 4 vCPUs (AMD EPYC).", "r²SCAN+U relaxation, 2 runs (spin-polarised): 19 s (12 atoms, 256 k-points, 7 steps) and 24 s (24 atoms, 72 k-points, 5 steps) on 16 vCPUs (AMD EPYC).", "r²SCAN+U single point with band energies, 3 runs (24 atoms, spin-polarised): from 16 s (54 k-points, bands at 15 k-points) to 49 s (140 k-points, bands at 122 k-points) on 16 vCPUs (AMD EPYC), summing to 90 s.", "r²SCAN+U+SOC single point with band energies, 2 runs (24 atoms, 54 k-points): 28 s (bands at 15 k-points) and 43 s (with a search for the band edges over many further k-points) on 16 vCPUs (AMD EPYC).", "Together these used 2.0 vCPU-hours."]}}